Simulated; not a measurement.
{"formula": "La4Pt3", "space_group": "R-3c", "property": "optical response and colour of a metal", "method": {"name": "r²SCAN", "program": "dft", "known_error": "In our tests on 21 metals, its reflectance near 633 nm missed the measured one by 4 percentage points in the median, but by 19 to 28 in copper, TiN and AuAl₂, and in an earlier test by 38 in VN."}, "notes": ["The spectrum is that of independent particles, without local fields or spin–orbit coupling. The free electrons' damping isn't calculated, but taken as 0.1 eV. The transitions between bands are smeared by 0.1 eV, and their lifetimes, which would smooth peaks and dips, are left out.", "A reflectance is a flat surface's at normal incidence, and the colour is that of its mirror reflection in daylight. They and ε are means over polarisations. The film is free-standing and has that mean ε, and the sunlight is AM1.5G. The sphere is far smaller than the wavelength, and a value for a range is a mean over photon energy. The dip is the lowest clear local minimum from 390 to 750 nm, and its place is only rough.", "r²SCAN misplaces the f levels of La, so the transitions from or to them are unreliable.", "The lowest plasmon is taken as the first energy at which ε₁ rises through zero with an ε₂ under 2, or under 5 if that zero is sharp. The strongest peak of energy loss can lie far higher."], "values": {"unscreened_plasma_energy_of_free_electrons_eV": 2.05, "polarisation_of_plasmon_and_onset": "none, as they are those of the mean ε", "lowest_plasmon_eV": 2.6, "interband_onset_eV": null, "width_of_clear_window_above_plasmon_eV": 0.0, "reflectance_percent": {"450 nm": 21, "550 nm": 59, "633 nm": 63, "650 nm": 63}, "permittivity_at_633_nm": {"ε1": -8.4, "ε2": 15}, "dip_in_reflectance": {"wavelength_nm": 460, "reflectance_percent": 21}, "interband_ε2": {"0.5 eV": 72, "0.75 eV": 45, "1 eV": 43, "1.25 eV": 36, "1.5 eV": 24, "2 eV": 14, "3 eV": 7.8, "5 eV": 7.5}, "plasmonic_quality_−ε1/ε2_at_633_nm": 0.57, "colour_CIELAB": {"L*": 80, "a*": -5, "b*": 37, "C*": 38}, "sunlight_absorbed_by_an_opaque_piece_percent": 42, "daylight_through_a_10_nm_film_percent": 42, "width_of_hyperbolic_range_eV": 0.0, "absorption_of_a_small_sphere_in_water_um2_per_um3": {"400 to 700 nm": 23, "700 to 1350 nm": 5.0}, "mean_interband_ε2_from_800_to_2500_nm": 41}, "structure": {"cell": {"a": 13.341, "c": 7.6}, "sites": [["La", "6b", 0, 0, 0], ["La", "18e", 0.4491, 0, 0.25], ["Pt", "18e", 0.1851, 0, 0.25]], "relaxed_in": "r²SCAN", "starting_structure": "a calculated one from the Alexandria database"}, "ground_state": {"method": "r²SCAN", "program": "dft", "energy_above_hull_meV_per_atom": 0, "magnetic_order": "none"}, "notes_on_the_results": {"notes": ["The free electrons' plasma energy is 2.05 eV (2.0 across c and 2.1 along c). The mean ε₁ first rises through zero at 0.74 eV, but with an ε₂ of 46 that is too damped to count as a plasmon. The lowest zero that is sharp, or has little loss, is the plasmon at 2.60 eV. By axis, the lowest plasmons are: 2.60 eV across c and 2.59 eV (a zero at 0.62 eV is too damped) along c.", "Up to 8 eV, the mean ε₂ of the transitions between bands has a local peak of 14 at 3.9 eV. It is already over 1 at 0.3 eV, the lowest energy that is looked at, so no onset is given. It is over 1 at the plasmon, so no clear window, in which it would stay under 1, opens there.", "At 633 nm, depending on the polarisation, it reflects 64% across c and 60% along c, a contrast of 5 points by the unrounded values.", "Between 0.5 and 5 eV, a small sphere of it in water absorbs with its most prominent peak at 2.49 eV, where its cross-section for each volume is 48 μm² per μm³ and ε is −2.3 + 5.1i for the polarisation that absorbs most. By 5 eV that cross-section has risen further, to 70. The sphere's plasmon needs ε₁ near −3.5 and a small ε₂.", "From 0.63 eV to 0.93 eV, ε₁ is negative for one polarisation and positive for another, and that is the widest of several such stretches. But to count as hyperbolic it has to be larger in size than ε₂ in both, and no such range is 0.05 eV wide. Within that stretch it comes nearest at 0.71 eV, where ε is −5.5 + 45i across c and 5.4 + 48i along c."]}, "run_times": {"this_property": ["r²SCAN single point with independent-particle optics (14 atoms, 175 k-points, 233 empty bands, k·p interpolation between the k-points): 68 min on 16 vCPUs (AMD EPYC)."]}}